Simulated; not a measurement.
{"formula": "CoNi2", "space_group": "I4/mmm", "property": "magnetic ground state among collinear orders", "method": {"name": "r²SCAN", "program": "dft", "known_error": "On metals of V to Ni other than oxides and halides in our tests, it told rightly whether a magnet has a net moment or is an antiferromagnet in 82 of 96, made strong magnets' net moments 14% too large on average, and gave moments to 13 of 22 that have no magnetic order. Its competing phases and elements may have used one too. Put on one zero, their energies agreed within 0.13 meV per atom in nine of ten, but about one magnetic run in fifty ended in another state."}, "notes": ["The moments are spins alone, and a site's is that within a sphere whose radius is about 0.4 of its atom's shortest bond.", "Moments that are too large can reverse the polarisation's sign, as they do in iron.", "r²SCAN puts the magnetic metals Cr, Fe and Co too low in energy beside many of their compounds, so one that has been made can seem unstable, most of all where that element is among its competing phases.", "In our tests r²SCAN made most magnetic metals' net moments too large, a few by over half. A weak moment can be several times too large, and even a large one may not be real."], "caution": "Some of these results are doubtful; see the notes after them.", "structure": {"cell": {"a": 2.448, "c": 10.573}, "sites": [["Co", "2a", 0, 0, 0], ["Ni", "4e", 0, 0, 0.3338]], "relaxed_in": "r²SCAN", "starting_structure": "a calculated one from the Alexandria database"}, "values": {"magnetic_order": "ferromagnetic", "kind_of_order_is_decided_in_this_method": true, "net_moment_μB_per_formula_unit": 3.26, "magnetisation_T": 1.2, "site_moments_μB": {"Co": 2.0, "Ni": 0.76}, "spin_polarisation_at_fermi_level_percent": -64, "list_of_orders": [{"order": "parallel spins", "energy_meV_per_magnetic_atom": 0}, {"order": "spins opposed in none of the Co–Co pairs at 2.45 Å and half of the Ni–Ni pairs at 2.48 Å", "energy_meV_per_magnetic_atom": 29}, {"order": "spins opposed in none of the Co–Co pairs at 2.45 Å and all of the Ni–Ni pairs at 2.48 Å (0.6 μB on Ni)", "energy_meV_per_magnetic_atom": 61}, {"order": "spins opposed in all of the Co–Co pairs at 2.45 Å and half of the Ni–Ni pairs at 2.48 Å (0.2 μB on Ni)", "energy_meV_per_magnetic_atom": 191}]}, "ground_state": {"method": "r²SCAN", "program": "dft", "energy_above_hull_meV_per_atom": 6}, "notes_on_the_results": {"notes": ["By their coarse meshes of k-points, the list's energies can be several meV off.", "The polarisation is averaged over about 0.1 eV, and is negative since it favours the minority spin.", "This is the lowest state found from 11 collinear starts. The list's distances and energies, per Co or Ni atom, are from rougher runs with fewer k-points, on the structure relaxed from parallel spins. With the two compared states relaxed and with the full k-points, the best other state of short period lies 57 meV per Co or Ni atom higher. An order that turns over less often, as with two layers up and two down, lies closer to parallel spins, at +28 meV per Co or Ni atom with the full k-points, but isn't counted as the best other state. The list leaves out further states, from +157 up."]}}